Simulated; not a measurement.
{"formula": "CH3N2ORb", "space_group": "Pbca", "property": "relaxed structure and formation energy", "method": {"name": "r²SCAN+rVV10", "program": "dft", "known_error": "On molecular and organic crystals with hydrogen in our tests, none with a Hubbard U, it put 14 formation energies 0.1 eV per atom below their measured enthalpies, and made volumes 5% too small, on average. Its competing phases and elements may have used one too. Put on one zero, their energies agreed within 0.13 meV per atom in nine of ten, but about one magnetic run in fifty ended in another state."}, "notes": ["A learned potential took the relaxation's first steps, and DFT finished it. No distortion of lower symmetry was looked for, except any that an order of spins or orbitals brings, so the crystal may be unstable against one.", "The hull is built from a list of measured and predicted phases of these elements, in the same method. Most of those were relaxed by a learned potential and then loosely by DFT, which in a few left the potential's cell as it was.", "The formation energy leaves out zero-point energy, which matters with so much hydrogen, and in our tests those of compounds rich in N–H bonds lay 0.06 to 0.19 eV per atom below their measured enthalpies.", "The groups are judged by their atoms' distances, and leave out bonds to metals.", "A label such as N1 counts that element's sites, in the structure's order.", "The formation energy is relative to bcc Rb, graphite, O₂ molecules, N₂ molecules and H₂ molecules.", "Our list of phases has no other structure of this formula, so none was compared.", "The gap in r²SCAN+rVV10 is typically 20 to 30% too narrow, by our tests."], "values": {"formation_energy_eV_per_atom": -0.741, "energy_above_hull_meV_per_atom": 17, "cohesive_energy_eV_per_atom": 4.24, "band_gap_eV": 4.92, "gap_is_direct": true, "least_direct_gap_eV": 4.92, "density_g_per_cm3": 2.68, "volume_Å3_per_atom": 11.18, "magnetic_order": "none", "covalent_groups_of_non_metals_per_formula_unit": {"CH3N2O": 1}, "dimensions_of_bonding": 3, "is_polar": false, "nearest_neighbours_Å": {"N–H": 1.02, "C–O": 1.29, "Rb–O": 2.88}, "neighbours": {"Rb": "3 O (1 at 2.88, 1 at 2.89 and 1 at 3.20 Å), 6 N at 2.99 to 3.50 Å and 2 C at 3.20 and 3.26 Å [1 more C at 3.85 Å]", "C": "1 O at 1.29 Å, 2 N at 1.32 and 1.39 Å and 2 Rb at 3.20 and 3.26 Å", "O": "1 C at 1.29 Å and 3 Rb (1 at 2.88, 1 at 2.89 and 1 at 3.20 Å)", "N1": "2 H at 1.02 Å (116° apart), 1 C at 1.39 Å and 2 Rb at 3.19 and 3.50 Å", "N2": "1 H at 1.02 Å, 1 C at 1.32 Å and 4 Rb at 2.99 to 3.27 Å", "H1": "1 N at 1.02 Å, facing 1 O at 1.96 Å (N–H···O 175°)", "H2": "1 N at 1.02 Å, facing 1 O at 2.37 Å (N–H···O 141°)", "H3": "1 N at 1.02 Å, facing 1 O at 2.04 Å (N–H···O 155°)"}, "shortest_distances_of_other_pairs_Å": {"Rb–Rb": 3.95}, "lowest_mixture_of_other_formulas": [{"formula": "NH3", "space_group": "P2_13", "share_of_atoms": 0.5, "formation_energy_eV_per_atom": -0.365, "structure_is_from": "the Materials Project"}, {"formula": "RbCON", "space_group": "R-3c", "share_of_atoms": 0.5, "formation_energy_eV_per_atom": -1.151, "structure_is_from": "our own calculations"}], "energy_above_that_mixture_meV_per_atom": 17}, "structure": {"cell": {"a": 7.14, "b": 7.24, "c": 13.843}, "sites": [["Rb", "8c", 0.1013, 0.0397, 0.1887], ["C", "8c", 0.124, 0.2054, 0.4074], ["O", "8c", 0.0284, 0.6243, 0.1188], ["N", "8c", 0.1633, 0.1991, 0.5057], ["N", "8c", 0.2296, 0.2035, 0.8456], ["H", "8c", 0.1127, 0.0858, 0.5411], ["H", "8c", 0.1601, 0.6457, 0.8813], ["H", "8c", 0.2092, 0.7455, 0.5277]], "relaxed_in": "r²SCAN+rVV10", "before_relaxation": {"source": "a calculated one from the Materials Project", "space_group": "Pbca", "cell": {"a": 7.359, "b": 7.63, "c": 14.28}, "sites": [["Rb", "8c", 0.1049, 0.0425, 0.1895], ["C", "8c", 0.1191, 0.2059, 0.4069], ["O", "8c", 0.0279, 0.6251, 0.1188], ["N", "8c", 0.1599, 0.1975, 0.5025], ["N", "8c", 0.2197, 0.2024, 0.8468], ["H", "8c", 0.1106, 0.0896, 0.5375], ["H", "8c", 0.1711, 0.6469, 0.8804], ["H", "8c", 0.215, 0.7402, 0.5226]]}}, "notes_on_the_results": {"notes": ["The relaxed crystal is itself among the listed phases, one from the Materials Project, and the Materials Project or the COD lists a sample in its space group.", "No moments survive from a start with parallel spins.", "The band gap is direct, at Γ. The valence bands are as high at the zone-boundary point k = (0, 0, 0.5), to within 0.01 eV. Here k is in the reciprocal axes of the conventional cell."]}, "run_times": {"relaxation_and_ground_state": ["The learned potential PET-MAD, first guess at the structure, which DFT may not use (64 atoms): 26 s on 4 vCPUs (AMD EPYC).", "r²SCAN+rVV10 single point, 2 runs (64 atoms): 20 s (18 k-points, spin-polarised) and 22 s (72 k-points) on 16 vCPUs (AMD EPYC).", "r²SCAN+rVV10 relaxation (64 atoms, 18 k-points, 10 steps): 30 s on 16 vCPUs (AMD EPYC).", "r²SCAN+rVV10 single point with band energies, 2 runs (64 atoms, 18 k-points): 12 s (bands at 8 k-points) and 20 s (bands at 37 k-points) on 16 vCPUs (AMD EPYC).", "Together these used 29 vCPU-minutes."]}}